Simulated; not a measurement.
{"formula": "Mn3B4", "space_group": "Immm", "property": "relaxed structure and ground state", "method": {"name": "BEEF-vdW", "program": "VASP 6.6.1", "in_general": "The crystal is relaxed with density functional theory in VASP, a plane-wave PAW code, using BEEF-vdW, a nonlocal van der Waals functional that was trained on molecules, solids and surfaces, with spin. DFT starts from a learned potential's guess (PET-MAD or PET-OMat) where that lies near the starting structure, and from the starting structure too where the guess goes far. A few collinear magnetic orders are tried wherever a moment survives, and the relaxation keeps the starting symmetry unless such an order lowers it. All this is at 0 K, for perfectly ordered crystals, without zero-point energy, spin–orbit coupling or a Hubbard U. VASP gives the energies, forces and stresses, and our own optimiser moves the atoms and the cell, with the stress corrected for the finite cutoff."}, "values": {"volume_Å3_per_atom": 8.03, "density_g_per_cm3": 6.14, "formation_energy_eV_per_atom": -0.417, "band_gap_eV": 0.0, "magnetic_order": "ferrimagnetic", "net_spin_moment_μB_per_formula_unit": 2.23, "largest_atomic_spin_moment_μB": 1.83}, "structure": {"cell": {"a": 2.952, "b": 3, "c": 12.701}, "sites": [["Mn", "2a", 0, 0, 0], ["Mn", "4j", 0.5, 0, 0.1853], ["B", "4i", 0, 0, 0.433], ["B", "4j", 0.5, 0, 0.3567]], "relaxed_in": "BEEF-vdW", "starting_structure": "a measured one from the Crystallography Open Database", "before_relaxation": {"space_group": "Immm", "cell": {"a": 2.96, "b": 3.032, "c": 12.86}, "sites": [["Mn", "2a", 0, 0, 0], ["Mn", "4j", 0.5, 0, 0.186], ["B", "4i", 0, 0, 0.443], ["B", "4j", 0.5, 0, 0.371]]}}, "measured": ["Measured at an unlisted temperature: a = 2.960 Å, b = 3.032 Å and c = 12.860 Å (Acta Chemica Scandinavica, 1950; COD 1511484). The relaxed volume is 2.5% smaller. Only the cell is compared, since that entry's coordinates are uncertain."], "notes_on_the_results": {"notes": ["Relaxed Mn₃B₄: space group Immm, 7 atoms in the primitive cell, 8.03 Å³ per atom, 6.14 g/cm³", "Neighbours: Mn1 has 12 B (8 at 2.27 and 4 at 2.36 Å) and 8 Mn (4 at 2.78, 2 at 2.95 and 2 at 3.00 Å). Mn2 has 7 B (2 at 2.12, 4 at 2.17 and 1 at 2.18 Å) and 10 Mn at 2.67 to 3.00 Å. B1 has 3 B (1 at 1.70 and 2 at 1.77 Å) and 6 Mn (2 at 2.12 and 4 at 2.27 Å). B2 has 2 B at 1.77 Å (113° apart) and 7 Mn (4 at 2.17, 1 at 2.18 and 2 at 2.36 Å).", "DFT ends in this structure both from the starting structure and from a learned potential's guess.", "Formation energy: −0.417 eV per atom, from α-Mn (space group I-43m, taken as ferrimagnetic, unlike the real metal) and α-rhombohedral B (space group R-3m).", "Magnetism: undecided, since the lowest states are too close to rank with confidence. One has a net moment of 5.9 μB per formula unit, and the results here are for another, which is ferrimagnetic, with a net moment of 2.23 μB per formula unit (μ₀M = 0.462 T). Spins are parallel out to 2.67 Å, and opposed in all of the Mn1–Mn2 pairs at 2.78 Å and in none of the Mn1–Mn1 pairs at 2.95 Å. The moments within atomic spheres, whose radii are about 0.4 of each atom's shortest bond and so grow with it, are Mn1 −1.55, Mn2 1.83, B2 −0.04 μB.", "This is the lowest state found from 19 collinear starts. On the structure relaxed from parallel spins, rougher runs with fewer k-points give the states these energies in meV per Mn, by the share of pairs that are opposed: parallel, 0; this order (none of Mn2–Mn2 at 2.65 Å and all of Mn1–Mn2 at 2.82 Å), +5.4; none of Mn2–Mn2 at 2.65 Å and half of Mn1–Mn2 at 2.82 Å, +8.4; all of Mn2–Mn2 at 2.65 Å and all of Mn1–Mn2 at 2.82 Å, +98. With each relaxed and with the full k-points, this state lies 0.4 meV per Mn below parallel spins. The list leaves out further states, from +62 up.", "Band gap (BEEF-vdW): none, so it is a metal. The density of states at the Fermi level, averaged over about 0.1 eV, is 0.35 per eV per atom. Its spin polarisation is 24%, in favour of the minority spin."]}, "run_times": {"this_calculation": ["VASP, BEEF-vdW single point, 28 runs: from 31 s (7 atoms, 72 k-points, spin-polarised, light settings) to 5.9 min (14 atoms, 400 k-points, spin-polarised) on 16 vCPUs, summing to 53 min.", "VASP, BEEF-vdW single point (28 atoms, 144 k-points, spin-polarised, light settings): 4.0 min on 32 vCPUs (Intel Xeon).", "The learned potential PET-OMat, finite-difference Hessian to precondition DFT's relaxation, 8 runs: from 10 s to 12 s (both of those: 7 atoms) on 4 vCPUs (AMD EPYC), summing to 83 s.", "VASP, BEEF-vdW relaxation, 8 runs: from 3.3 min (7 atoms, 384 k-points, spin-polarised, 4 steps) to 12 min (14 atoms, 200 k-points, spin-polarised, 4 steps) on 16 vCPUs, summing to 48 min.", "VASP, BEEF-vdW single point with band energies (7 atoms, 800 k-points, bands at 327 k-points, spin-polarised): 2.7 min on 16 vCPUs (AMD EPYC).", "Together these used 30 vCPU-hours."]}}